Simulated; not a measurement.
{"step": "Ta((CH3)3CN)(N(CH3)2)2(NH2)* → Ta((CH3)3CN)(HN(CH3)2)(N(CH3)2)(NH)*", "face": "ε-TaN(10-11)", "about": "Part of a network of reactions for the thermal atomic layer deposition of TaN on itself. The slab was cut from the crystal at rev-vdW-DF2's lattice (a = 5.210, c = 2.913 Å), and is 9.2 Å thick, with its lowest 58% of atoms held and N outermost. In rev-vdW-DF2 it had the lowest surface energy of 12 endings with the film's own formula, of 4 low-index faces that aren't polar, each in its smallest cell. In rev-vdW-DF2's tests of this slab with Cl, CO and an adatom, a finer k-mesh than the energies' moved an energy of adsorption by up to 0.02 eV (0.7%), a wider cell (where the site was the same) by 0.006 eV (0.3%), and more held layers by 0.03 eV (1.1%), where the percentages are of those energies' mean size. Vibrations are taken on a rigid slab, so by the reduced mass the stretch of a bond to one of its N, other than H's, can be a quarter or more too low. The film is taken to be this form of the crystal, though it may grow in another, or be amorphous.", "method": "Plane-wave PAW DFT in our DFT code. rev-vdW-DF2 made the structures and vibrations, from starts that learned potentials proposed, and r²SCAN+rVV10, optB88-vdW and RPBE are single points on those structures. optB88-vdW is close kin to rev-vdW-DF2, so their agreement shows little, and RPBE has no dispersion, so it binds large fragments too weakly. A star marks what is adsorbed. Each fragment is alone in its cell on a clean face, where a film that grows is crowded and rough. Energies are electronic, with no zero-point energy unless they say so. The slab is Ta84N84, with its lowest 98 atoms held, in a cell of 1.96 nm² by 27.5 Å, with a dipole correction. Its k-mesh is 2×2 shifted for structures and 2×2 shifted for energies, which are extrapolated from a Gaussian smearing of 0.2 eV. Each energy had a search for lower electronic states. rev-vdW-DF2's also tested for a magnet, and the other methods have spin only where it found one. Wavenumbers are with the slab held still, so by the reduced mass the stretch of a bond to one of its atoms is too low, by up to about half where that atom is much the lighter. Reactants and products are each at their lowest found, and apart, from runs that aren't among those timed here. Atoms count as bonded within 1.22 times the sum of their covalent radii plus 0.1 Å, and hollows of different stacking aren't told apart.", "search": "The learned potential PET-MAD began 18 scans and 40 guesses with the bonds half made, and refined the lowest, which it also tried at 24 other places. Another learned potential climbed from 32 copies of the lowest tops. A second search began from a low pose of Ta((CH3)3CN)(N(CH3)2)2(NH2)* that DFT had relaxed. DFT tried 2 of the lowest paths, and a lower one may exist. Moves between sites and conformers are taken to be faster than the step. One calculator jumped between all these structures, which is the likely cause of any warning on its trajectory's energy.", "known_errors": ["Against 15 barriers of small molecules on Ru, Rh, Ir and NiAl, derived from measurements (three are those of functionals that match molecular beams, one of them RPBE), the mean absolute error was 0.41 eV (46% of the mean size) in rev-vdW-DF2, 0.50 (55%) in r²SCAN+rVV10, 0.35 (39%) in optB88-vdW and 0.16 (18%) in RPBE. On average rev-vdW-DF2 put the 7 from the gas 0.56 eV (77%) too low, the 5 splittings on the surface 0.29 eV (31%) too low and the 3 recombinations 0.28 eV (22%) too high. In rev-vdW-DF2, 29 differences between them of over 0.2 eV (0.87 on average) were 58% off, and 86% had the right sign. So rev-vdW-DF2 missed our pass mark (0.2 eV and 25%, with differences under 50% off and 85% right in sign). RPBE met it. Trends between faces are barely tested. No measured case had a halogen, a precursor or a large ligand, or was on Mo or a silicide.", "In all 26 whole reactions that were checked against tabulated enthalpies (of metal halides, carbonyls and RuO₄), all four methods put the way from the gaseous precursor to the film too far uphill, by a mean 1.6 to 1.9 eV a molecule (47% to 57% of the mean size). Their spread doesn't show this error, and how it's shared among the steps is unknown.", "A random 162 steps were searched again on PET-MAD alone, about three times as hard and from another seed. In rev-vdW-DF2 its top was over 0.1 eV lower (about 14% of a typical barrier) in 24, and that much higher in 11. Only 10 of the lower ones were converged saddles that lead to the products, and those were at most 0.5 eV lower.", "As a test of the program alone, VASP made r²SCAN+rVV10 single points on the same structures for 1099 steps of smaller fragments without spin. Its barriers differed from our DFT code's by a mean 0.004 eV (0.6% of their mean size), and by at most 0.03."], "outcome": "The top is a saddle that was converged on DFT's forces, with a negative curvature along its mode. DFT relaxations from its two sides gave the structures before and after it. Those could stop at 0.05 eV/Å, so either may be a shelf and no true minimum.", "top_above_the_reactants_eV": {"rev-vdW-DF2": 1.25, "r²SCAN+rVV10": 1.32, "optB88-vdW": 1.37, "RPBE": 1.49, "range": "0.24 eV, 18% of their mean size (0.12 eV without RPBE)"}, "reaction_energy_eV": {"rev-vdW-DF2": 0.08, "r²SCAN+rVV10": 0.08, "optB88-vdW": 0.09, "RPBE": -0.15, "range": "0.24 eV, of values near zero (0.01 eV without RPBE)", "signs": "differ, but only by RPBE's"}, "rates": {"about": "By transition-state theory, at kT/h over the highest in free energy of the top and the two sides, with no tunnelling, diffusion or count of equivalent paths. Where two fragments meet, a constant is per site, and is to be multiplied by both coverages. The adsorbate's atoms vibrate harmonically on a rigid slab, with imaginary modes and those under 50 cm⁻¹ raised to that, which understates the entropy of what is loosely bound.", "°C": [200, 300, 400], "forward": {"rev-vdW-DF2_zero_point_change_to_the_top_eV": -0.2, "rev-vdW-DF2_prefactor_over_the_top_at_300_°C_per_s": "7.8e+12", "log10_rate_constant_per_s": {"rev-vdW-DF2": [1.7, 3.7, 5.1], "r²SCAN+rVV10": [0.9, 3.0, 4.5], "optB88-vdW": [0.4, 2.6, 4.2], "RPBE": [-0.9, 1.5, 3.3], "range": [2.6, 2.2, 1.8], "range_without_RPBE": [1.3, 1.1, 0.9]}}, "backward": {"rev-vdW-DF2_zero_point_change_to_the_top_eV": -0.2, "rev-vdW-DF2_prefactor_over_the_top_at_300_°C_per_s": "1.7e+12", "log10_rate_constant_per_s": {"rev-vdW-DF2": [1.9, 3.7, 5.0], "r²SCAN+rVV10": [1.1, 3.1, 4.5], "optB88-vdW": [0.7, 2.8, 4.2], "RPBE": [-3.2, -0.5, 1.4], "range": [5.1, 4.2, 3.6], "range_without_RPBE": [1.2, 0.9, 0.8]}}}, "in_rev-vdW-DF2": {"apart": {"Ta((CH3)3CN)(N(CH3)2)2(NH2)*": "Ta to 1 N and 4 Ta; N to 1 Ta (×3)", "Ta((CH3)3CN)(HN(CH3)2)(N(CH3)2)(NH)*": "Ta to 1 N and 4 Ta; N to 1 Ta; N to 2 Ta"}, "along_the_path": {"before": {"eV_against_the_top_on_the_structures_mesh": -0.64, "parting_N34–H36_Å": 1.03, "forming_N29–H36_Å": 2.14, "bonded": "Ta to 2 N and 3 Ta; N to 1 Ta; N to 2 Ta"}, "top": {"eV_against_the_top_on_the_structures_mesh": 0.0, "parting_N34–H36_Å": 1.31, "forming_N29–H36_Å": 1.33, "bonded": "Ta to 2 N and 3 Ta; N to 1 Ta; C to 1 Ta; N to 2 Ta"}, "after": {"eV_against_the_top_on_the_structures_mesh": -0.81, "parting_N34–H36_Å": 2.37, "forming_N29–H36_Å": 1.04, "bonded": "Ta to 2 N and 4 Ta; N to 1 Ta; N to 2 Ta"}}, "at_the_top": {"bonds_to_the_slab_Å": {"Ta1–N(s)": [2.02, 2.24], "Ta1–Ta(s)": [2.91, 3.21, 3.28], "N15–Ta(s)": [2.1], "C16–Ta(s)": [2.76], "N34–Ta(s)": [2.15, 2.26]}, "own_bonds_Å": {"C2–C6": 1.53, "C6–C7": 1.53, "C6–C11": 1.54, "Ta1–N15": 2.02, "C6–N15": 1.51, "Ta1–N20": 2.07, "C16–N20": 1.46, "N20–C21": 1.46, "Ta1–N29": 2.21, "C25–N29": 1.47, "N29–C30": 1.47, "Ta1–N34": 2.42, "Ta1–H36": 2.19, "N29–H36": 1.33, "N34–H36": 1.31}, "bader_charge_e": -0.33, "bader_charges_e": {"Ta1": 2.35, "C2": 0.02, "C6": 0.33, "C7": -0.01, "C11": 0.03, "N15": -1.32, "C16": 0.26, "N20": -1.09, "C21": 0.33, "C25": 0.3, "N29": -1.15, "C30": 0.33, "N34": -1.43}, "work_function_eV": {"clean": 4.27, "with_it": 3.4}, "d_band_centre_of_the_bonded_atoms_when_clean_eV": 0.88, "largest_move_of_a_slab_atom_Å": 0.18, "wavenumbers_cm-1": "1399i 55 66 73 97 102 111 121 127 140 146 162 177 189 207 221 228 237 250 256 278 279 285 302 310 331 336 348 375 376 389 397 427 474 488 502 544 565 594 727 766 790 879 894 899 912 920 929 1004 1009 1012 1033 1059 1067 1102 1107 1110 1118 1144 1181 1196 1205 1215 1331 1338 1351 1366 1386 1402 1412 1413 1415 1417 1420 1424 1433 1436 1437 1441 1443 1454 1457 1465 1472 1501 1538 2598 2654 2883 2883 2893 2915 2923 2931 2935 2941 2947 2966 2978 2985 2995 3013 3020 3023 3034 3039 3062 3312", "structure_Å": "Ta1 0.00 0.00 1.26; C2 3.21 -0.33 2.87; H3 2.40 -1.04 3.05; H4 3.79 -0.69 2.00; H5 3.88 -0.31 3.74; C6 2.68 1.08 2.57; C7 3.88 2.01 2.32; H8 3.55 3.03 2.08; H9 4.53 1.63 1.52; H10 4.49 2.05 3.24; C11 1.91 1.67 3.76; H12 2.53 1.64 4.66; H13 0.98 1.12 3.95; H14 1.64 2.72 3.55; N15 1.75 1.00 1.39; C16 -0.35 -2.96 2.17; H17 -0.58 -3.62 3.02; H18 0.55 -3.43 1.67; H19 -1.26 -3.04 1.51; N20 -0.11 -1.58 2.58; C21 0.03 -1.54 4.04; H22 0.17 -0.51 4.39; H23 0.91 -2.12 4.37; H24 -0.86 -1.95 4.55; C25 -1.25 2.61 2.66; H26 -2.24 3.10 2.56; H27 -0.81 2.90 3.63; H28 -0.60 3.01 1.86; N29 -1.38 1.15 2.56; C30 -2.21 0.66 3.66; H31 -3.18 1.19 3.67; H32 -2.40 -0.41 3.55; H33 -1.72 0.84 4.64; N34 -2.33 -0.34 0.69; H35 -2.55 -1.22 1.17; H36 -2.08 0.61 1.56; Ta(s) -1.26 -0.76 -1.25; Ta(s) 2.09 -1.29 -0.91; N(s) -0.19 1.09 -0.69; Ta(s) 1.77 2.10 -0.40; N(s) 0.29 -1.55 0.00; Ta(s) -0.27 -3.47 -0.54; Ta(s) -3.99 0.30 -0.52"}}, "run_times": ["a search for a fragment's poses with the learned potential PET-MAD (204 atoms): 2,293 s on 16 vCPUs (Intel Xeon).", "a search for a step's saddles with the learned potential PET-MAD, 2 runs (204 atoms): 1,161 to 4,230 s each on 16 vCPUs (AMD EPYC).", "rev-vdW-DF2 search for a saddle and its ends in our DFT code, with the learned potential PET-MAD choosing the steps, 2 runs (204 atoms): 4,268 to 7,301 s each on 16 vCPUs (AMD EPYC, Intel Xeon).", "rev-vdW-DF2 relaxation of a slab in our DFT code (168 atoms): 202 s on 16 vCPUs (Intel Xeon).", "a run of our DFT code that needed more memory, 2 runs (168 to 204 atoms): 312 to 511 s each on 16 vCPUs (AMD EPYC).", "rev-vdW-DF2 single point on a slab in our DFT code, with a search for lower electronic states, 2 runs (168 to 204 atoms): 691 to 890 s each on 32 vCPUs (AMD EPYC).", "r²SCAN+rVV10 single point on a slab in our DFT code, with a search for lower electronic states, 2 runs (168 to 204 atoms): 678 to 1,000 s each on 16 vCPUs (AMD EPYC, Intel Xeon).", "optB88-vdW single point on a slab in our DFT code, with a search for lower electronic states, 2 runs (168 to 204 atoms): 496 to 833 s each on 16 vCPUs (Intel Xeon).", "RPBE single point on a slab in our DFT code, with a search for lower electronic states, 2 runs (168 to 204 atoms): 234 to 431 s each on 16 vCPUs (AMD EPYC, Intel Xeon).", "rev-vdW-DF2 single point on a slab in our DFT code, with a search for lower electronic states (168 atoms): 192 s on 16 vCPUs (AMD EPYC).", "searches for saddles and their ends with a learned potential, and not DFT (204 atoms): 30 s on one shared H100.", "rev-vdW-DF2 force constants of an adsorbate by finite differences in our DFT code, 6 runs (204 atoms): 4,249 to 5,744 s each on 16 vCPUs (AMD EPYC, Intel Xeon)."]}